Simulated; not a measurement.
{"formula": "Bi4Ti3O12", "space_group": "Pc", "property": "quasiparticle band gap", "method": {"name": "G₀W₀ from r²SCAN with the DFT code's correction for the incomplete basis, without phonons or spin–orbit coupling, but for the values that name the coupling", "program": "The DFT code, with the basis correction from", "known_error": "In our tests on 28 compounds of Ti, V or Cr, G₀W₀ from r²SCAN with the basis correction and the self-energy's diagonal alone missed 9 measured band gaps by 0.3 eV on average (by 6% in the median) and by 0.9 at worst, and was too wide in 7 and too narrow in 2. It lay from 0.27 eV below to 2.61 eV above the 19 measured optical gaps, which excitons can lower, and differed from them by 32% in the median. Spin–orbit coupling was included in 24 of those tests."}, "notes": ["For the gap with spin–orbit coupling, each band edge is moved as the coupling moves it in r²SCAN.", "Excitons absorb light below this gap: by some tens of meV in a covalent semiconductor, by up to several tenths of an eV in an oxide, and by 1 to 4 eV where molecular ions or separate groups, such as NO₂⁻ or VO₄³⁻, hold them.", "Coordinates of k are in the reciprocal axes of the conventional cell."], "caution": "The crystal's structure or ground state is in some doubt; see the notes after the results.", "structure": {"cell": {"a": 16.789, "b": 5.41, "c": 5.464, "beta": 99.33}, "sites": [["Bi", "2a", 0, 0.227, 0], ["Bi", "2a", 0.154, 0.2712, 0.5815], ["Bi", "2a", 0.4459, 0.2464, 0.7437], ["Bi", "2a", 0.7114, 0.25, 0.8803], ["Ti", "2a", 0.3225, 0.2508, 0.2317], ["Ti", "2a", 0.5814, 0.2524, 0.3573], ["Ti", "2a", 0.8346, 0.252, 0.49], ["O", "2a", 0.0782, 0.4896, 0.8176], ["O", "2a", 0.0784, 0.01, 0.3177], ["O", "2a", 0.2183, 0.3041, 0.1861], ["O", "2a", 0.3347, 0.0352, 0.5378], ["O", "2a", 0.3584, 0.4838, 1.0006], ["O", "2a", 0.4656, 0.1856, 0.348], ["O", "2a", 0.5661, 0.4633, 0.6677], ["O", "2a", 0.6004, 0.0267, 0.1244], ["O", "2a", 0.6983, 0.3229, 0.4671], ["O", "2a", 0.8001, 0.0282, 0.2177], ["O", "2a", 0.8276, 0.4515, 0.8026], ["O", "2a", 0.9397, 0.191, 0.5527]], "relaxed_in": "r²SCAN", "starting_structure": "a calculated one from the Materials Project"}, "values": {"band_gap_eV": 3.88, "gap_type": "indirect", "valence_top_at": "near k = (0.33, 0.27, 0)", "conduction_bottom_at": "Γ", "least_direct_gap_eV": 3.98, "least_direct_gap_at": "zone-boundary point k = (0.5, 0, 0)", "numerical_error_eV": 0.25, "quasiparticle_weight_at_valence_top": 0.75, "quasiparticle_weight_at_conduction_bottom": 0.74, "gap_between_the_same_states_in_r²SCAN_eV": 2.78, "gap_between_the_same_states_with_bare_exchange_eV": 14.5, "band_gap_with_spin_orbit_eV": 3.73, "conduction_bottom_with_spin_orbit_at": "near k = (0.23, 0, 0.03)", "least_direct_gap_with_spin_orbit_eV": 3.84}, "measured": ["Measured on Bi4Ti3O12 (phase not stated): band gap 3.2 eV.", "Measured on Bi4Ti3O12 (phase not stated): band gap 3.1 eV.", "Measured on Bi4Ti3O12 (orthorhombic layered perovskite (Aurivillius), Aea2): band gap 3.33 eV (powder, UV-vis diffuse reflectance spectroscopy)."], "ground_state": {"method": "r²SCAN", "program": "dft", "energy_above_hull_meV_per_atom": 0, "band_gap_eV": 2.78, "band_gap_with_spin_orbit_eV": 2.65, "magnetic_order": "none"}, "notes_on_the_results": {"notes": ["On 12 k-points, with the screening and the empty bands cut off at 100 eV, G₀W₀'s gap is an unconverged 3.92 eV between the final edge states. Extrapolating the mesh, from 4 and 12 points, changes that by −0.01 eV. The DFT code's own correction for the incomplete basis, taken from two further runs on that finer mesh, one without it and one with it and with the program's own choice of bands and screening cutoff, changes it by −0.04 eV. An edge lies between the mesh's points, where the correction is interpolated. The numerical error is about ±0.25 eV, mostly from the basis. The basis's share of that error isn't measured for this crystal, but is taken as 40% of the correction, and at least 0.25 eV.", "The compact d levels of Ti converge very slowly with the basis in GW, so where they form a band edge, the gap rests on the DFT code's correction for that basis, and may be off by a few tenths of an eV. Its accuracy isn't established for Ti, where the error may be larger.", "As is usual, this G₀W₀ takes only the self-energy's diagonal, and linearises the quasiparticle equation. The weights Z are from the runs without the basis correction.", "The DFT code gives the quasiparticle levels and their correction for the basis, and our own scripts extrapolate them in k-points and interpolate them onto a denser mesh of k-points.", "The remaining notes are on the crystal's structure and ground state.", "The ground state's band edges weren't searched for again with spin–orbit coupling, so its gap with that may be too wide."]}, "run_times": {"this_property": ["G₀W₀@r²SCAN quasiparticle energies with their ground state (38 atoms, 4 k-points, 1,280 bands, 100 eV screening cutoff): 2.0 min on 16 vCPUs (AMD EPYC).", "G₀W₀@r²SCAN quasiparticle energies with their ground state (38 atoms, 12 k-points, 1,280 bands, 100 eV screening cutoff): 2.2 min on 60 vCPUs (Intel Xeon).", "r²SCAN single point with band energies, 2 runs (38 atoms, 24 k-points): 13 s (bands at 3 k-points) and 15 s (bands at 4 k-points) on 16 vCPUs (AMD EPYC).", "G₀W₀@r²SCAN quasiparticle energies without the basis correction, with their ground state (38 atoms, 12 k-points, 1,280 bands, 100 eV screening cutoff): 8.0 min on 4 vCPUs (Intel Xeon).", "G₀W₀@r²SCAN quasiparticle energies with the basis correction, with their ground state (38 atoms, 12 k-points, 863 bands, 101 eV screening cutoff): 8.7 min on 4 vCPUs (Intel Xeon).", "r²SCAN+SOC single point with band energies (38 atoms, 24 k-points, with a search for the band edges over many further k-points): 49 s on 16 vCPUs (AMD EPYC).", "Together these used 4.2 vCPU-hours."]}}